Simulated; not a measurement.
{"formula": "BaZn(SeO3)2", "space_group": "P2_1/c", "property": "electric field gradients and quadrupole couplings", "method": {"name": "r²SCAN", "program": "dft", "known_error": "In our tests on 74 crystals, 83 quadrupole couplings of various elements lay typically 10% from the measured ones, and within 25% four times in five, though small ones can be far off."}, "notes": ["The gradients are for atoms at rest. Vzz is the tensor's principal value of largest size. A coupling is the size of eQVzz/h, for the isotope's tabulated quadrupole moment Q (Stone, IAEA, INDC(NDS)-0833, 2021). A site's number counts its element's sites in the structure's order.", "The remaining notes are on the crystal's structure and ground state.", "A crystal with this formula and space group has been made, but this one began from another, predicted structure, and needn't have the same arrangement of atoms.", "The gap in r²SCAN is typically 20 to 30% too narrow, by our tests."], "caution": "Some of these results are doubtful; see the notes after them.", "values": {"sites": {"Ba": {"Vzz_1e21_V_per_m2": 6.97, "asymmetry": 0.91, "isotope": "137Ba", "quadrupole_coupling_size_MHz": 39.7, "highest_NQR_line_MHz": 22.4}, "Zn": {"Vzz_1e21_V_per_m2": 5.07, "asymmetry": 0.35, "Vzz_axis": "at 85° to its shortest bond (to O)", "isotope": "67Zn", "quadrupole_coupling_size_MHz": 15.0, "highest_NQR_line_MHz": 4.39}, "Se1": {"Vzz_1e21_V_per_m2": -35.4, "asymmetry": 0.1}, "Se2": {"Vzz_1e21_V_per_m2": -36.0, "asymmetry": 0.08}, "O1": {"Vzz_1e21_V_per_m2": 13.7, "asymmetry": 0.05, "isotope": "17O", "quadrupole_coupling_size_MHz": 8.46, "highest_NQR_line_MHz": 2.54}, "O2": {"Vzz_1e21_V_per_m2": 13.4, "asymmetry": 0.32, "isotope": "17O", "quadrupole_coupling_size_MHz": 8.28, "highest_NQR_line_MHz": 2.44}, "O3": {"Vzz_1e21_V_per_m2": 13.5, "asymmetry": 0.32, "isotope": "17O", "quadrupole_coupling_size_MHz": 8.36, "highest_NQR_line_MHz": 2.46}, "O4": {"Vzz_1e21_V_per_m2": 13.1, "asymmetry": 0.21, "isotope": "17O", "quadrupole_coupling_size_MHz": 8.09, "highest_NQR_line_MHz": 2.4}, "O5": {"Vzz_1e21_V_per_m2": 12.9, "asymmetry": 0.26, "isotope": "17O", "quadrupole_coupling_size_MHz": 7.97, "highest_NQR_line_MHz": 2.36}, "O6": {"Vzz_1e21_V_per_m2": 13.9, "asymmetry": 0.09, "isotope": "17O", "quadrupole_coupling_size_MHz": 8.62, "highest_NQR_line_MHz": 2.58}}}, "structure": {"cell": {"a": 5.812, "b": 13.123, "c": 8.604, "beta": 92.92}, "sites": [["Ba", "4e", 0.21, 0.2003, 0.2045], ["Zn", "4e", 0.352, 0.6392, 0.5803], ["Se", "4e", 0.2483, 0.6324, 0.9489], ["Se", "4e", 0.2588, 0.0063, 0.7857], ["O", "4e", 0.009, 0.6754, 0.0288], ["O", "4e", 0.1556, 0.5785, 0.4168], ["O", "4e", 0.184, 0.6722, 0.7619], ["O", "4e", 0.3087, 0.1182, 0.8865], ["O", "4e", 0.4544, 0.7209, 1.0061], ["O", "4e", 0.4662, 0.0295, 0.2266]], "relaxed_in": "r²SCAN", "starting_structure": "a calculated one from the Alexandria database"}, "ground_state": {"method": "r²SCAN", "program": "dft", "energy_above_hull_meV_per_atom": 9, "magnetic_order": "none"}, "notes_on_the_results": {"notes": ["Where the asymmetry is near 1, Vzz's sign and axis say little.", "The remaining notes are on the crystal's structure and ground state.", "The crystal lies 9 meV per atom above another structure of this formula, one from the Materials Project in space group P2_1/c too but with its atoms arranged differently."]}, "run_times": {"this_property": ["r²SCAN single point with electric field gradients (40 atoms, 60 k-points): 36 s on 16 vCPUs (Intel Xeon)."]}}